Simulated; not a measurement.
{"material": "amorphous Al₀.₉Zn₀.₁O₁.₄₅ on monolayer WS₂", "family": "amorphous insulators on monolayer channels", "design": {"channel": "WS2", "host": "Al", "guest": "Zn", "share": 0.1, "nitrogen": 0}, "what": "one periodic stack of amorphous Al₀.₉Zn₀.₁O₁.₄₅ and monolayer WS₂, with two interfaces", "formula": "Al50W12Zn6H8O85S24", "method": "A stack is periodic, with one perfect trigonal prismatic sheet of 12 formula units between the two faces of a film of the insulator. The film was melted and quenched alone by the learned potential PET-MAD, with every mass set to 25 u, and four hydrogens on each face, which extra anions balance (two H₂O in an oxide). Restraints kept it within 21 Å, the anions apart, and each hydrogen on an anion near its face. That potential, with D3's dispersion, laid the sheet on the film and set the stack's height. Then r²SCAN+rVV10 relaxed its atoms for up to about eight steps at Γ, and r²SCAN at one other k-point lined up the sheet and the film's middle by the potentials at their atoms. The insulator's edges are medians over 6 cells of the glass alone, which PET-MAD quenched and r²SCAN relaxed. They are from PBE0 with 1/ε∞ of exact exchange, in one snapshot of PET-MAD's zero-point and 300 K vibrations. The sheet is cut from the 2H crystal, as r²SCAN+rVV10 relaxes that. Its edges are the free sheet's in HSE06, each moved as spin–orbit coupling moves r²SCAN's. The code is our DFT code, but for the crystal, the spin–orbit shifts and the glass's ε∞, which are VASP's.", "check_against_measurements": {"summary": "This method failed its check, against 20 barriers for holes by photoemission on MoS₂ and WS₂ of one or more layers. A change of insulator was 1.31 eV off (root mean square), where 0.5 was allowed and predicting no change gives 1.28. The values were 1.0 eV off, and the worst, one each of TiO₂ and ZnO, 2.5 eV. Three changes of channel on silica were 0.95 eV off, against 0.57. Six conduction edges by internal photoemission were from 0.4 eV too low to 1.4 eV too high. These figures are from before hydrogen was tethered to the anions in the melt. The channel's gap, which the barrier for electrons subtracts, is unchecked, as are the density, the permittivity and the bonds.", "properties": {}}, "caveats": ["The barriers rest on the dipoles of the film's faces, which the potential and the assumed amount of hydrogen set, and the standard errors leave that out. The potential feels no long-range field, and nothing keeps a film unpolarised. So a stack's barriers are for the film's middle, between faces whose own can differ by 2 eV. An insulator that is grown on a sheet may meet it quite differently, and its screening of the sheet's gap isn't included.", "A stack has a gap if r²SCAN gives it over 0.3 eV at its one k-point. The others are averaged in, and the mean is unsound if they are the majority.", "By our own rule, a cell is partly crystallised if its cations' strongest Bragg peak is over half a perfect crystal's. Glassy ones have 0.15 to 0.4 of it, and some lie between.", "The hybrid's gaps of these glasses can miss those of real films by about 2 eV either way. Silica's is 9.9 eV against a measured 8.9 (Afanas'ev and Stesmans, 2000).", "The quick quench leaves defects in some films, such as molecules of water, or silicon with under four anions."], "against_photoemission": "This very pair wasn't compared. In the check's Al₂O₃ on monolayer WS₂, the barrier for holes is 0.32 eV above one group's measured value. This design may miss by another amount.", "this_stack": {"electron_barrier_ev": 0.712, "hole_barrier_ev": 4.017, "r2scan_gap_at_one_k_point_ev": 2.462}, "mean_of_all_stacks": {"electron_barrier_ev": 1.627, "hole_barrier_ev": 3.103, "percent_with_a_gap": 100.0}, "partly_crystallised": false, "strongest_bragg_peak_of_the_cations": 0.217, "closest_pair_across_without_hydrogen": {"atoms": "S–O", "angstrom": 2.91}, "hydrogens_on_no_anion": 0, "quench_ps": 14.7, "structure_from_learned_potential": {"lattice_angstrom": [[10.97, 0.0, 0.0], [-5.485, 9.5, 0.0], [0.0, 0.0, 25.925]], "sites_fractional": [["W", 0.1603, 0.6804, 0.0585], ["S", 0.826, 0.3468, 0.9982], ["S", 0.827, 0.3476, 0.1187], ["W", 0.3267, 0.0147, 0.0591], ["S", 0.9937, 0.6808, 0.998], ["S", 0.9933, 0.6807, 0.1178], ["W", 0.1599, 0.1809, 0.0585], ["S", 0.8267, 0.8473, 0.9975], ["S", 0.8264, 0.8487, 0.1175], ["W", 0.3268, 0.5145, 0.0584], ["S", 0.9942, 0.1816, 0.9977], ["S", 0.9928, 0.1809, 0.118], ["W", 0.4929, 0.847, 0.0586], ["S", 0.1601, 0.5142, 0.9979], ["S", 0.1602, 0.5141, 0.1186], ["W", 0.4931, 0.3482, 0.0597], ["S", 0.1615, 0.015, 0.9982], ["S", 0.159, 0.0143, 0.1186], ["W", 0.6596, 0.6808, 0.0581], ["S", 0.3275, 0.3473, 0.9985], ["S", 0.3252, 0.3478, 0.119], ["W", 0.8268, 0.0146, 0.0577], ["S", 0.493, 0.6811, 0.998], ["S", 0.4936, 0.6812, 0.1187], ["W", 0.6598, 0.1813, 0.0588], ["S", 0.3264, 0.848, 0.9989], ["S", 0.3267, 0.8478, 0.119], ["W", 0.8264, 0.5137, 0.0583], ["S", 0.4931, 0.1828, 0.9996], ["S", 0.4933, 0.181, 0.1196], ["W", 0.9934, 0.848, 0.0579], ["S", 0.6589, 0.5127, 0.9986], ["S", 0.661, 0.5156, 0.1192], ["W", 0.9935, 0.3478, 0.0583], ["S", 0.6589, 0.0145, 0.9983], ["S", 0.6603, 0.0144, 0.1184], ["O", 0.471, 0.0406, 0.9067], ["Al", 0.1257, 0.8667, 0.6121], ["O", 0.845, 0.449, 0.3451], ["O", 0.0385, 0.5893, 0.5373], ["O", 0.0379, 0.1493, 0.2385], ["O", 0.3245, 0.2035, 0.2203], ["O", 0.7565, 0.1956, 0.697], ["O", 0.459, 0.7848, 0.7622], ["O", 0.7548, 0.8408, 0.3934], ["O", 0.5204, 0.7448, 0.8729], ["O", 0.959, 0.5364, 0.7364], ["O", 0.8165, 0.1765, 0.3259], ["O", 0.8836, 0.5454, 0.4665], ["O", 0.571, 0.4203, 0.6433], ["Al", 0.5902, 0.086, 0.6662], ["Al", 0.3058, 0.3856, 0.8175], ["O", 0.8605, 0.264, 0.5212], ["O", 0.6355, 0.0534, 0.4425], ["Al", 0.1905, 0.0525, 0.3555], ["O", 0.2138, 0.81, 0.7261], ["Al", 0.5648, 0.8364, 0.8171], ["O", 0.3466, 0.9126, 0.8067], ["Al", 0.486, 0.0505, 0.8412], ["Al", 0.3726, 0.6201, 0.7328], ["Al", 0.1842, 0.142, 0.2607], ["O", 0.2652, 0.0483, 0.5837], ["Al", 0.9283, 0.9859, 0.6462], ["O", 0.4167, 0.3294, 0.5696], ["O", 0.5386, 0.4335, 0.3088], ["O", 0.7578, 0.6454, 0.7297], ["O", 0.4794, 0.8918, 0.6707], ["O", 0.061, 0.9451, 0.6559], ["O", 0.2265, 0.0436, 0.7637], ["O", 0.3642, 0.508, 0.3807], ["Al", 0.8105, 0.0606, 0.8111], ["Al", 0.4961, 0.9007, 0.4791], ["Al", 0.9368, 0.5487, 0.5965], ["Al", 0.9088, 0.3305, 0.3597], ["Al", 0.2299, 0.8401, 0.4141], ["O", 0.5256, 0.6215, 0.7108], ["Zn", 0.8096, 0.3378, 0.7538], ["O", 0.5406, 0.981, 0.3315], ["O", 0.3877, 0.5014, 0.4916], ["Al", 0.7481, 0.7063, 0.3535], ["O", 0.9653, 0.8296, 0.2149], ["O", 0.6822, 0.0609, 0.605], ["Al", 0.7837, 0.8726, 0.4587], ["Al", 0.0295, 0.8029, 0.2708], ["Al", 0.4008, 0.3485, 0.5034], ["O", 0.1435, 0.975, 0.2926], ["O", 0.158, 0.8433, 0.4747], ["Al", 0.0896, 0.1366, 0.4441], ["Al", 0.3952, 0.2222, 0.6242], ["O", 0.5068, 0.7622, 0.5928], ["Al", 0.0999, 0.3411, 0.7726], ["O", 0.6105, 0.7069, 0.3165], ["O", 0.3136, 0.1938, 0.6841], ["O", 0.4457, 0.0116, 0.5153], ["O", 0.51, 0.1483, 0.621], ["O", 0.2718, 0.5063, 0.7803], ["O", 0.2609, 0.6269, 0.6841], ["Al", 0.8082, 0.1554, 0.4635], ["O", 0.3148, 0.0132, 0.384], ["O", 0.9165, 0.08, 0.8629], ["O", 0.5869, 0.4193, 0.4955], ["Al", 0.2064, 0.3658, 0.3455], ["O", 0.1426, 0.4986, 0.4745], ["Al", 0.1768, 0.8745, 0.7845], ["Al", 0.407, 0.1758, 0.746], ["Al", 0.5911, 0.5016, 0.702], ["O", 0.8209, 0.8927, 0.5867], ["Al", 0.4994, 0.6786, 0.5293], ["O", 0.2999, 0.4802, 0.2862], ["O", 0.0771, 0.668, 0.2796], ["O", 0.5201, 0.3655, 0.7461], ["O", 0.004, 0.7666, 0.7998], ["Al", 0.401, 0.8981, 0.7356], ["O", 0.7296, 0.8778, 0.785], ["O", 0.1486, 0.2996, 0.4151], ["O", 0.4877, 0.0828, 0.7228], ["O", 0.206, 0.2581, 0.767], ["Zn", 0.6311, 0.8794, 0.3474], ["Al", 0.6683, 0.8929, 0.6149], ["O", 0.8208, 0.7354, 0.4849], ["O", 0.9073, 0.2232, 0.7772], ["O", 0.7903, 0.5596, 0.5768], ["O", 0.139, 0.341, 0.8467], ["O", 0.07, 0.004, 0.4046], ["Al", 0.8094, 0.7377, 0.5593], ["O", 0.6244, 0.8327, 0.4913], ["O", 0.2808, 0.8339, 0.6008], ["Al", 0.4604, 0.5393, 0.3189], ["Zn", 0.4932, 0.29, 0.2502], ["O", 0.6506, 0.2851, 0.2747], ["O", 0.2202, 0.2153, 0.3263], ["Al", 0.8758, 0.6161, 0.7716], ["O", 0.0002, 0.8042, 0.5586], ["Al", 0.724, 0.5435, 0.457], ["Zn", 0.2605, 0.0277, 0.5045], ["O", 0.0998, 0.6912, 0.3882], ["O", 0.9044, 0.0603, 0.4676], ["O", 0.0407, 0.6779, 0.6415], ["Al", 0.4966, 0.0396, 0.3911], ["O", 0.632, 0.0221, 0.8245], ["Al", 0.2087, 0.6087, 0.53], ["Al", 0.2678, 0.4712, 0.4394], ["O", 0.5931, 0.2208, 0.3698], ["Al", 0.4053, 0.0057, 0.5793], ["Al", 0.9976, 0.7148, 0.4994], ["O", 0.9776, 0.0735, 0.712], ["Zn", 0.1185, 0.4264, 0.6368], ["Al", 0.9173, 0.1934, 0.6975], ["Al", 0.3568, 0.7366, 0.6276], ["O", 0.9199, 0.388, 0.6142], ["Al", 0.1054, 0.6466, 0.699], ["O", 0.7455, 0.8856, 0.6748], ["O", 0.7565, 0.4537, 0.8031], ["Al", 0.7011, 0.7757, 0.7284], ["Al", 0.9829, 0.6217, 0.3397], ["O", 0.2487, 0.1906, 0.4831], ["Al", 0.6567, 0.3916, 0.3412], ["O", 0.6913, 0.5472, 0.3911], ["O", 0.4896, 0.198, 0.8145], ["Al", 0.9556, 0.4329, 0.48], ["O", 0.3995, 0.8626, 0.4207], ["Al", 0.1529, 0.1132, 0.7205], ["O", 0.4711, 0.4423, 0.8408], ["Al", 0.574, 0.3816, 0.8124], ["O", 0.0824, 0.4235, 0.341], ["O", 0.6172, 0.6298, 0.5578], ["O", 0.0145, 0.3752, 0.2287], ["Al", 0.601, 0.4673, 0.5761], ["O", 0.8918, 0.3108, 0.4273], ["Al", 0.6552, 0.158, 0.313], ["O", 0.3732, 0.7319, 0.5089], ["O", 0.2446, 0.5616, 0.59], ["Al", 0.8453, 0.2157, 0.5883], ["Zn", 0.1526, 0.5332, 0.2753], ["O", 0.9474, 0.162, 0.6273], ["O", 0.0676, 0.3609, 0.7053], ["O", 0.8991, 0.7238, 0.3226], ["H", 0.9182, 0.3479, 0.2369], ["H", 0.9261, 0.7578, 0.189], ["H", 0.0214, 0.287, 0.2326], ["H", 0.9669, 0.0677, 0.2206], ["H", 0.5076, 0.6518, 0.8764], ["H", 0.075, 0.2482, 0.8615], ["H", 0.896, 0.0044, 0.8863], ["H", 0.4926, 0.9749, 0.9228]]}, "structure_after_r2scan": {"lattice_angstrom": [[10.97, 0.0, 0.0], [-5.485, 9.5, 0.0], [0.0, 0.0, 25.925]], "sites_fractional": [["W", 0.1495, 0.6973, 0.059], ["S", 0.8153, 0.3638, 0.9984], ["S", 0.8162, 0.3646, 0.1196], ["W", 0.316, 0.0315, 0.0597], ["S", 0.9827, 0.6972, 0.9983], ["S", 0.9827, 0.6967, 0.1188], ["W", 0.1496, 0.1976, 0.0594], ["S", 0.8158, 0.8642, 0.9982], ["S", 0.8159, 0.8649, 0.1189], ["W", 0.3158, 0.5308, 0.0592], ["S", 0.9835, 0.1981, 0.9984], ["S", 0.9823, 0.1978, 0.1192], ["W", 0.4821, 0.8639, 0.0595], ["S", 0.1497, 0.531, 0.9984], ["S", 0.1494, 0.5311, 0.1196], ["W", 0.4821, 0.3645, 0.0602], ["S", 0.1503, 0.0315, 0.9986], ["S", 0.1483, 0.0303, 0.1199], ["W", 0.6488, 0.6977, 0.059], ["S", 0.3164, 0.3643, 0.9989], ["S", 0.3148, 0.3644, 0.1203], ["W", 0.8164, 0.0313, 0.0588], ["S", 0.482, 0.6976, 0.9988], ["S", 0.4825, 0.6973, 0.1199], ["W", 0.6489, 0.198, 0.0593], ["S", 0.3152, 0.8642, 0.9992], ["S", 0.3154, 0.8638, 0.1201], ["W", 0.8155, 0.5305, 0.0588], ["S", 0.482, 0.1994, 0.9996], ["S", 0.4832, 0.1978, 0.1204], ["W", 0.9829, 0.8644, 0.0588], ["S", 0.6479, 0.5301, 0.9988], ["S", 0.6503, 0.5321, 0.12], ["W", 0.9827, 0.3646, 0.0589], ["S", 0.6495, 0.0309, 0.9992], ["S", 0.6498, 0.0313, 0.1197], ["O", 0.4745, 0.0465, 0.9069], ["Al", 0.1282, 0.8604, 0.6106], ["O", 0.8453, 0.4431, 0.3442], ["O", 0.0412, 0.5829, 0.5368], ["O", 0.0341, 0.1424, 0.24], ["O", 0.3234, 0.2016, 0.2201], ["O", 0.761, 0.1919, 0.6965], ["O", 0.464, 0.7838, 0.7616], ["O", 0.7558, 0.8365, 0.393], ["O", 0.5264, 0.7244, 0.8682], ["O", 0.9637, 0.5335, 0.7359], ["O", 0.8158, 0.1694, 0.3267], ["O", 0.8854, 0.5396, 0.4661], ["O", 0.5742, 0.418, 0.6436], ["Al", 0.5946, 0.0828, 0.6656], ["Al", 0.3089, 0.3872, 0.8195], ["O", 0.8649, 0.2587, 0.5207], ["O", 0.6379, 0.0476, 0.442], ["Al", 0.1923, 0.047, 0.3548], ["O", 0.2179, 0.8084, 0.7259], ["Al", 0.5693, 0.8312, 0.8167], ["O", 0.3517, 0.9107, 0.8066], ["Al", 0.49, 0.0476, 0.8418], ["Al", 0.3781, 0.6187, 0.7324], ["Al", 0.1825, 0.1366, 0.2604], ["O", 0.2683, 0.0437, 0.5829], ["Al", 0.934, 0.9817, 0.6458], ["O", 0.4195, 0.3251, 0.5697], ["O", 0.5393, 0.4278, 0.3088], ["O", 0.7625, 0.6425, 0.7302], ["O", 0.4822, 0.8891, 0.67], ["O", 0.06, 0.9333, 0.6538], ["O", 0.232, 0.0418, 0.764], ["O", 0.3663, 0.503, 0.3802], ["Al", 0.8139, 0.0579, 0.8121], ["Al", 0.4985, 0.895, 0.4788], ["Al", 0.9397, 0.543, 0.5959], ["Al", 0.9097, 0.3253, 0.3591], ["Al", 0.232, 0.8331, 0.4128], ["O", 0.5315, 0.6199, 0.7111], ["Zn", 0.8132, 0.335, 0.7531], ["O", 0.5416, 0.9746, 0.3313], ["O", 0.3898, 0.4959, 0.4915], ["Al", 0.7487, 0.7009, 0.3536], ["O", 0.9532, 0.831, 0.2184], ["O", 0.6859, 0.0563, 0.6046], ["Al", 0.7861, 0.8678, 0.4584], ["Al", 0.0276, 0.7982, 0.2703], ["Al", 0.4039, 0.343, 0.5034], ["O", 0.1461, 0.9702, 0.2919], ["O", 0.1611, 0.8371, 0.4736], ["Al", 0.0924, 0.1322, 0.4434], ["Al", 0.3961, 0.2167, 0.6241], ["O", 0.5107, 0.7566, 0.5931], ["Al", 0.1031, 0.3411, 0.7735], ["O", 0.612, 0.7022, 0.3163], ["O", 0.3157, 0.1912, 0.6843], ["O", 0.4483, 0.0062, 0.5149], ["O", 0.5123, 0.1442, 0.6209], ["O", 0.2763, 0.5049, 0.7796], ["O", 0.2656, 0.6252, 0.6839], ["Al", 0.8109, 0.1504, 0.4627], ["O", 0.3164, 0.0067, 0.3831], ["O", 0.9222, 0.0807, 0.8633], ["O", 0.5892, 0.4128, 0.4952], ["Al", 0.2075, 0.3613, 0.3449], ["O", 0.1453, 0.4933, 0.474], ["Al", 0.1815, 0.8721, 0.7848], ["Al", 0.413, 0.1728, 0.7463], ["Al", 0.5956, 0.499, 0.7023], ["O", 0.824, 0.8877, 0.5861], ["Al", 0.5024, 0.6736, 0.5293], ["O", 0.301, 0.4764, 0.2859], ["O", 0.0753, 0.6629, 0.2781], ["O", 0.5234, 0.3626, 0.7462], ["O", 0.0096, 0.7618, 0.8005], ["Al", 0.4052, 0.8959, 0.7353], ["O", 0.7357, 0.8778, 0.7843], ["O", 0.1512, 0.2953, 0.4147], ["O", 0.493, 0.0802, 0.7224], ["O", 0.2081, 0.2562, 0.7699], ["Zn", 0.6338, 0.8752, 0.347], ["Al", 0.6724, 0.8883, 0.6147], ["O", 0.8228, 0.7301, 0.4841], ["O", 0.9103, 0.2195, 0.7771], ["O", 0.7931, 0.5543, 0.5766], ["O", 0.1413, 0.3462, 0.8474], ["O", 0.0724, 0.9991, 0.4041], ["Al", 0.8128, 0.7331, 0.5587], ["O", 0.6271, 0.8278, 0.4911], ["O", 0.284, 0.8295, 0.6002], ["Al", 0.4616, 0.5344, 0.3183], ["Zn", 0.4907, 0.2821, 0.2506], ["O", 0.648, 0.2776, 0.2748], ["O", 0.2207, 0.2101, 0.3261], ["Al", 0.8808, 0.6123, 0.7719], ["O", 0.0031, 0.7973, 0.5571], ["Al", 0.7257, 0.5375, 0.4567], ["Zn", 0.2629, 0.0218, 0.5036], ["O", 0.1017, 0.6842, 0.3869], ["O", 0.9072, 0.0553, 0.4671], ["O", 0.045, 0.672, 0.6405], ["Al", 0.4984, 0.0339, 0.3911], ["O", 0.6349, 0.0158, 0.8264], ["Al", 0.2116, 0.6026, 0.5296], ["Al", 0.271, 0.4662, 0.439], ["O", 0.5947, 0.215, 0.37], ["Al", 0.4085, 0.0017, 0.579], ["Al", 0.0006, 0.7087, 0.4983], ["O", 0.9849, 0.0709, 0.7113], ["Zn", 0.1207, 0.4221, 0.6369], ["Al", 0.9216, 0.1888, 0.6976], ["Al", 0.3605, 0.7329, 0.6272], ["O", 0.9223, 0.3823, 0.6138], ["Al", 0.11, 0.6451, 0.6986], ["O", 0.7505, 0.8833, 0.6746], ["O", 0.7603, 0.4489, 0.8024], ["Al", 0.7076, 0.7739, 0.7283], ["Al", 0.9836, 0.6157, 0.3386], ["O", 0.2519, 0.1852, 0.4826], ["Al", 0.6569, 0.3848, 0.3403], ["O", 0.6929, 0.542, 0.3909], ["O", 0.4951, 0.1946, 0.8138], ["Al", 0.9585, 0.4277, 0.4795], ["O", 0.4015, 0.8565, 0.4204], ["Al", 0.1601, 0.1176, 0.7234], ["O", 0.4748, 0.4386, 0.841], ["Al", 0.5778, 0.3779, 0.8125], ["O", 0.0828, 0.418, 0.3402], ["O", 0.6207, 0.6249, 0.5571], ["O", 0.0191, 0.3729, 0.2277], ["Al", 0.6039, 0.4628, 0.5764], ["O", 0.8935, 0.306, 0.4268], ["Al", 0.6552, 0.151, 0.3126], ["O", 0.3762, 0.7269, 0.5091], ["O", 0.2473, 0.556, 0.5898], ["Al", 0.8493, 0.2106, 0.5879], ["Zn", 0.1544, 0.5303, 0.2749], ["O", 0.9514, 0.1577, 0.6271], ["O", 0.0724, 0.3562, 0.7053], ["O", 0.9002, 0.7188, 0.3231], ["H", 0.9222, 0.3502, 0.2311], ["H", 0.8813, 0.7593, 0.1974], ["H", 0.0203, 0.2818, 0.2323], ["H", 0.9621, 0.0582, 0.2237], ["H", 0.5227, 0.6348, 0.8696], ["H", 0.0767, 0.2561, 0.8638], ["H", 0.9047, 0.0092, 0.8882], ["H", 0.5159, 0.0014, 0.926]]}, "definitions": "The barrier for holes is the channel's valence edge less the insulator's, and that for electrons is the insulator's conduction edge less the channel's. By our own rule, the glass's valence edge passes over one filled level for every 20 anions, which in oxides usually puts it 0.2 to 0.7 eV under the highest, and with nitrogen can put it further. Its conduction edge passes over up to as many empty levels that are spread over fewer than ten atoms.", "run_times": ["r²SCAN and HSE06 on the channel in our DFT code, 2 runs (3 to 12 atoms): 22 to 28 s each on 16 vCPUs (AMD EPYC, Intel Xeon).", "melt, quench and vibrations of the glass with PET-MAD, 6 runs (125 atoms): 2,875 to 2,987 s each on 4 vCPUs (AMD EPYC).", "r²SCAN relaxation of the glass in our DFT code, 6 runs (125 atoms): 141 to 419 s each on 16 vCPUs (AMD EPYC, Intel Xeon).", "levels of the glass in our DFT code, once with HSE06 and twice with dielectric-dependent PBE0, 6 runs (125 atoms): 167 to 326 s each on 16 vCPUs (AMD EPYC, Intel Xeon).", "melt and quench of the film with PET-MAD, 16 runs (149 atoms): 845 to 3,243 s each on 4 vCPUs (AMD EPYC, Intel Xeon).", "relaxation of the sheet on the film with PET-MAD and D3, 16 runs (185 atoms): 452 to 925 s each on 4 vCPUs (AMD EPYC).", "r²SCAN+rVV10 relaxation of the stack in our DFT code, 16 runs (185 atoms): 41 to 260 s each on 16 vCPUs (AMD EPYC, Intel Xeon)."]}